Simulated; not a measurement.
{"formula": "RbTiTe2", "space_group": "C2/c", "property": "band gap", "method": {"name": "HSE06, without phonons or spin–orbit coupling, but for the values that name the coupling", "program": "dft", "known_error": "In our tests on 44 magnetic insulators of 3d metals, HSE06 missed the measured gap, mostly an edge of absorption, by 0.7 eV on average, and was usually too wide."}, "notes": ["Whether the gap is direct is judged in the zone of the magnetic cell, which is twice as large as the crystal's primitive cell and folds its bands.", "HSE06 can hold up moments and open a false gap in a compound that is really a metal, as many with one d electron or a mixed valence are.", "That is with the moments along c, and is only an estimate, since a magnet's band edges may be other states in the two methods.", "The remaining notes are on the crystal's structure and ground state.", "r²SCAN+rVV10 can choose the wrong magnetic order, or give one to a crystal that really has none."], "caution": "The crystal's structure or ground state is in some doubt; see the notes after the results.", "structure": {"cell": {"a": 8.01, "b": 13.048, "c": 6.389, "beta": 114.44}, "sites": [["Rb", "4e", 0, 0.1415, 0.25], ["Ti", "4e", 0, 0.5031, 0.25], ["Te", "8f", 0.2094, 0.3856, 0.1148]], "relaxed_in": "r²SCAN+rVV10", "starting_structure": "a calculated one from the Alexandria database"}, "values": {"band_gap_eV": 1.91, "gap_type": "indirect", "least_direct_gap_eV": 1.98, "band_gap_with_spin_orbit_eV": 1.91}, "ground_state": {"method": "r²SCAN+rVV10", "program": "dft", "energy_above_hull_meV_per_atom": 24, "band_gap_eV": 0.91, "band_gap_with_spin_orbit_eV": 0.91, "magnetic_order": "antiferromagnetic", "kind_of_order_is_decided_in_this_method": false}, "notes_on_the_results": {"notes": ["Spin–orbit coupling doesn't change the gap in r²SCAN+rVV10 on this structure, and so is taken not to change HSE06's.", "The remaining notes are on the crystal's structure and ground state.", "The magnetic order is undecided, since the lowest states are too close to rank with confidence."]}, "run_times": {"this_property": ["HSE06 single point with band energies (16 atoms, 18 k-points, bands at 10 k-points, spin-polarised): 3.6 min on 32 vCPUs (Intel Xeon)."]}}